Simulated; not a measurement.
{"film": "amorphous InGaZnO₄ of low density (4.75 g/cm³)", "defect": "one H in an oxygen vacancy", "method": "Plane-wave PAW DFT in VASP 6.6.1, with the potentials In_d, Ga_d_GW, Zn, O and H, at 450 eV, in a periodic amorphous cell of about 72 metal atoms, made self-consistent at the one k-point (¼, ¼, ¼). Each run begins with a rough one in PBEsol, which in a charged cell gives a BRMIX warning, as it starts from neutral atoms. Every run is a single point at a structure that r²SCAN relaxed in our DFT code, in a cell that a learned potential had quenched. A defect's structure is a minimum from a search about one site. It needn't be the lowest there, nor its charge the stable one. The cell has one defect for about 100 O, and a uniform background cancels any charge. Its O are matched to the perfect film's by the least movement, which also names any vacant site, and a distance from the defect is from the nearest of that site and its H. r²SCAN and LAK are meta-GGAs, and HSE06 is a screened hybrid. A hyperfine coupling, as ESR or ENDOR sees it, is between the cell's one unpaired electron and a nucleus, with the atoms at rest, scalar relativity and no spin–orbit coupling. It has an isotropic (Fermi contact) part and a dipolar one, and its principal values include both. The core's polarisation is included for O, and left out for the metals. The nuclear g-factors are 5.586 for ¹H, −0.758 for ¹⁷O, 1.231 for ¹¹⁵In, 1.344 for ⁶⁹Ga and 0.350 for ⁶⁷Zn, from PySCF's table. An atom's spin is that within its own sphere, so the atoms' spins add up to less than one, and H's small sphere holds only about 37% of a neutral H atom's. The spread is the share of the atoms over which the spin lies, by the participation ratio of their spins' sizes. The pattern's standard deviation is that in field of all the ESR lines together, resolved splittings included, from the couplings of all the cell's In, Ga and H, taken as those isotopes, over all directions, at a g of 2 and in a much greater field. It isn't one line's width, and where one nucleus gives most of it, ESR may see separate lines. In, Ga and Zn count as bonded to O within 2.65, 2.35 and 2.5 Å, and to H within 2.45, 2.2 and 2.25, and H to O within 1.3.", "film's_making": "The film is modelled by 8 cubic, periodic and stoichiometric cells of 168 atoms, with no surface and no hydrogen of their own. A learned potential cooled each from a melt, at 10 K/ps from 1,900 to 700 K, in a swollen box that it then released, which left it less dense, with wider voids. r²SCAN relaxed the cells to zero pressure, though a cube keeps a shear stress of about 1 GPa, and aged them: it put a vacancy (neutral, and +2) or a proton at each O, or a hydride beside each metal atom, relaxed, undid that and relaxed again, and kept any form that was over 0.04 eV lower with no O–O or metal–metal bond. A wider search can still find lower ones. A sputtered or ALD film isn't made so, and its structure may differ.", "known_errors": "Such a form is almost never the stable one, and many sites have none. Of about 2,100, 99% lay over the mean of the two neighbouring charges in HSE06, and a neutral H atom by 1.7 to 3.2 eV. In eight small radicals in r²SCAN, each element's largest principal values were on average within 3% of those of PySCF with all electrons. In another, whose spin lies in a p orbital of O, r²SCAN's isotropic part there was 50% too large, and HSE06's 4%. At a Zn with spin in its d shell, the core's term that is left out can exceed the isotropic coupling. In six defects' cells in r²SCAN, four k-points moved the largest isotropic coupling by at most 3%, though in three the gap closed, so a larger cell, which wasn't tried, might not hold the electron so. LAK's and HSE06's values are at r²SCAN's structure, and would differ at their own. No second code has repeated a film.", "lab_check": "Against the largest principal values at ten nuclei, of interstitial Zn in ZnSe, H in CaF₂, muonium in MgO and the radicals ZnH, GaO and InO, HSE06's median miss was 5%, with eight within 30%, which passes our bars of 15% and three quarters. r²SCAN's was 5%, and LAK's 6%. But the only Ga and In among them, in GaO and InO, were 46 and 68% too small in HSE06, 30 and 44% in r²SCAN, and 10 and 12% in LAK. We found no measured coupling of a vacancy, or in a film.", "series": "Hyperfine couplings: single H atoms in oxygen vacancies in amorphous InGaZnO₄ of low density (4.75 g/cm³)", "cell": {"name": "cell 4, site 149, from a later search", "atoms_with_no_defect": "In24 Ga24 Zn24 O96", "side_Å": 13.71, "film's_density_g/cm³": 4.75}, "charge": "0", "hydrogen_is": "H on metal", "metals_about_the_vacant_site_in_the_perfect_film": "InGaZn", "atoms_within_4_Å_of_the_defect_or_described_below,_by_their_numbers_in_this_cell,_xyz_in_Å": "the vacant site: -0.40 -3.04 0.37; H 167: 0.00 0.00 0.00; In 20: -0.73 -2.97 2.03; Zn 61: -1.66 0.22 0.57; In 17: 1.79 -0.47 0.32; Zn 56: 0.91 -4.25 -0.98; O 104: 1.82 -2.46 -0.94; O 166: 1.05 -1.49 2.13; O 152: -2.59 -0.68 -0.90; O 88: 0.91 -4.16 2.67; O 126: 2.40 0.15 -1.64; O 143: -1.75 2.07 1.05; O 75: -0.53 -4.80 -2.00; O 114: -0.49 0.56 2.95; O 149: -2.30 -4.43 2.46; Ga 35: -1.74 -1.05 -2.44; Zn 57: -2.37 -4.34 -1.79; Ga 41: 1.63 -1.33 -2.48; O 119: 2.82 0.54 1.80; O 111: -0.07 -1.39 -3.09; O 92: 2.28 -5.14 0.11; Ga 46: 2.17 -2.88 2.63; O 161: -0.41 -6.40 1.12; O 127: -3.71 -3.84 -0.57; Zn 52: 1.32 -5.83 1.84; O 133: -2.99 -0.47 1.95; O 79: -1.55 -2.13 3.80; In 1: 1.53 0.25 3.42; In 10: -0.50 2.67 2.65; In 5: -5.85 -1.93 4.22", "electrons": "one more than O²⁻, OH⁻, H⁻ and H₂ need", "spin's_spread": {"r²SCAN": 0.025, "LAK": 0.026, "HSE06": 0.021}, "atom_with_the_most_spin_in_its_sphere": {"r²SCAN": "In 20", "LAK": "In 20", "HSE06": "In 20"}, "nuclei,_which_are_any_H_and_the_atoms_with_the_most_spin_or_contact_density": [{"nucleus": "¹H of atom 167", "neighbours_(and_how_many_O_each_metal_has)": "Zn at 1.77 Å (3 O), In at 1.88 Å (4 O); nearest O at 2.80 and 2.83 Å", "spin_in_s,_p_and_d": {"r²SCAN": "0.007 0.000 0.000", "LAK": "0.006 0.000 0.000", "HSE06": "0.005 0.000 0.000"}, "isotropic_coupling_MHz": {"r²SCAN": 25.8, "LAK": 25.2, "HSE06": 20.6}, "principal_values_MHz": {"r²SCAN": [24.1, 24.7, 28.4], "LAK": [23.6, 24.2, 27.8], "HSE06": [18.8, 19.3, 23.6]}}, {"nucleus": "¹¹⁵In of atom 20", "neighbours": "O at 2.12, 2.13, 2.18 and 2.32 Å; nearest metal Ga at 2.97 Å", "from_the_defect_Å": 1.69, "in_the_perfect_film": "O at 2.08, 2.09, 2.09, 2.10 and 2.25 Å; nearest metal Ga at 2.95 Å", "moved_from_there_Å": 0.53, "spin_in_s,_p_and_d": {"r²SCAN": "0.176 0.097 -0.001", "LAK": "0.184 0.099 -0.005", "HSE06": "0.204 0.096 0.002"}, "isotropic_coupling_MHz": {"r²SCAN": 5536, "LAK": 5640, "HSE06": 5818}, "principal_values_MHz": {"r²SCAN": [5439, 5442, 5727], "LAK": [5537, 5543, 5839], "HSE06": [5716, 5719, 6020]}}, {"nucleus": "¹⁷O of atom 149", "neighbours_(and_how_many_O_each_metal_has)": "Ga at 1.91 Å (4 O), Zn at 2.02 Å (4 O), In at 2.18 Å (4 O), In at 2.21 Å (5 O)", "from_the_defect_Å": 3.13, "in_the_perfect_film": "Ga at 1.91 Å (4 O), Zn at 2.03 Å (4 O), In at 2.09 Å (5 O), In at 2.27 Å (5 O)", "moved_from_there_Å": 0.22, "spin_in_s,_p_and_d": {"r²SCAN": "0.007 0.055 0.000", "LAK": "0.007 0.059 0.000", "HSE06": "0.007 0.054 0.000"}, "isotropic_coupling_MHz": {"r²SCAN": -63.5, "LAK": -65.3, "HSE06": -63.9}, "principal_values_MHz": {"r²SCAN": [-52.5, -52.9, -85.1], "LAK": [-54.5, -54.9, -86.6], "HSE06": [-52.7, -53.1, -86.0]}}, {"nucleus": "¹⁷O of atom 166", "neighbours_(and_how_many_O_each_metal_has)": "Ga at 1.85 Å (4 O), In at 2.20 Å (4 O), In at 2.22 Å (5 O), In at 2.32 Å (4 O)", "from_the_defect_Å": 2.76, "in_the_perfect_film": "Ga at 1.87 Å (4 O), In at 2.14 Å (5 O), In at 2.17 Å (5 O), In at 2.25 Å (5 O)", "moved_from_there_Å": 0.43, "spin_in_s,_p_and_d": {"r²SCAN": "0.006 0.043 0.000", "LAK": "0.006 0.045 0.000", "HSE06": "0.006 0.042 0.000"}, "isotropic_coupling_MHz": {"r²SCAN": -52.2, "LAK": -54.7, "HSE06": -54.6}, "principal_values_MHz": {"r²SCAN": [-43.4, -43.7, -69.5], "LAK": [-46.2, -46.7, -71.4], "HSE06": [-45.7, -46.1, -72.1]}}, {"nucleus": "⁶⁷Zn of atom 56", "neighbours": "O at 1.85, 1.95 and 2.01 Å; nearest metal In at 2.99 Å", "from_the_defect_Å": 2.25, "in_the_perfect_film": "O at 1.88, 1.94, 2.05 and 2.13 Å; nearest metal Zn at 2.76 Å", "moved_from_there_Å": 0.24, "spin_in_s,_p_and_d": {"r²SCAN": "0.002 0.004 0.005", "LAK": "0.001 0.003 0.006", "HSE06": "0.002 0.004 0.004"}, "isotropic_coupling_MHz": {"r²SCAN": 9.9, "LAK": 5.3, "HSE06": 9.4}, "principal_values_MHz": {"r²SCAN": [8.0, 9.1, 12.4], "LAK": [3.2, 4.5, 8.1], "HSE06": [7.7, 8.6, 11.8]}}, {"nucleus": "¹¹⁵In of atom 1", "neighbours": "O at 2.09, 2.10, 2.14, 2.21 and 2.22 Å; nearest metal Ga at 2.99 Å", "from_the_defect_Å": 3.76, "in_the_perfect_film": "O at 2.08, 2.09, 2.14, 2.20 and 2.22 Å; nearest metal Ga at 3.01 Å", "moved_from_there_Å": 0.29, "spin_in_s,_p_and_d": {"r²SCAN": "0.004 0.002 0.000", "LAK": "0.004 0.002 0.000", "HSE06": "0.004 0.002 0.000"}, "isotropic_coupling_MHz": {"r²SCAN": 125, "LAK": 106, "HSE06": 106}, "principal_values_MHz": {"r²SCAN": [122, 123, 131], "LAK": [103, 104, 112], "HSE06": [103, 104, 112]}}, {"nucleus": "¹¹⁵In of atom 5", "neighbours": "O at 2.06, 2.09, 2.18, 2.20 and 2.23 Å; nearest metal Zn at 2.95 Å", "from_the_defect_Å": 6.76, "in_the_perfect_film": "O at 2.08, 2.11, 2.17, 2.25, 2.27 and 2.54 Å; nearest metal Zn at 3.03 Å", "moved_from_there_Å": 0.13, "spin_in_s,_p_and_d": {"r²SCAN": "0.001 0.000 0.000", "LAK": "0.001 0.000 0.000", "HSE06": "0.001 0.000 0.000"}, "isotropic_coupling_MHz": {"r²SCAN": 33.8, "LAK": 26.7, "HSE06": 20.6}, "principal_values_MHz": {"r²SCAN": [33.6, 33.6, 34.0], "LAK": [26.5, 26.5, 27.0], "HSE06": [20.4, 20.5, 20.9]}}], "ESR_pattern's_standard_deviation_mT": {"whole": {"r²SCAN": 568.4, "LAK": 579.0, "HSE06": 597.3}, "without_the_nucleus_that_adds_most": {"r²SCAN": 14.6, "LAK": 12.3, "HSE06": 12.0}}, "run_times": ["r²SCAN single point with spin, and hyperfine couplings, in VASP (168 atoms): 2,380 s on 16 vCPUs (Intel Xeon).", "LAK single point with spin, and hyperfine couplings, in VASP (168 atoms): 3,005 s on 16 vCPUs (AMD EPYC).", "HSE06 single point with spin, and hyperfine couplings, in VASP (168 atoms): 3,898 s on 32 vCPUs (AMD EPYC)."]}